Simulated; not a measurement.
{"formula": "Sr4Al6MoO16", "space_group": "I-4m2", "property": "lattice thermal conductivity", "of": {"temperature_K": 300}, "method": {"name": "harmonic phonons by finite displacements in r²SCAN", "program": "Our DFT code for the forces and phonopy 4.13 for the interpolation, with our own scripts for the force constants and sums", "known_error": "In our tests of r²SCAN, 11 of 136 crystals with a measured structure had an imaginary mode, and in 7 crystals whose lowest mode was at 20i to 73i cm⁻¹, VASP's lay within 9 cm⁻¹ of it."}, "notes": ["The remaining notes are on the crystal's structure and ground state.", "In a wide-gap oxide of Ti, V, Nb, Ta, Mo or W, the gap in r²SCAN is typically 0 to 15% below the measured edge of absorption, by our tests."], "caution": "Some of these results are doubtful; see the notes after them.", "values": {"conductivity_W_per_m_K": null}, "structure": {"cell": {"a": 9.409, "c": 9.595}, "sites": [["Sr", "8g", 0.2416, 0.2416, 0], ["Al", "2a", 0, 0, 0], ["Al", "2b", 0, 0, 0.5], ["Al", "8i", 0.2481, 0, 0.254], ["Mo", "2c", 0, 0.5, 0.25], ["O", "8h", 0.3388, 0.8388, 0.25], ["O", "8i", 0.1536, 0, 0.0988], ["O", "8i", 0.1641, 0, 0.4155], ["O", "8i", 0.347, 0, 0.858]], "relaxed_in": "r²SCAN", "starting_structure": "a calculated one from the Materials Project"}, "ground_state": {"method": "r²SCAN", "program": "our DFT code", "energy_above_hull_meV_per_atom": 9, "magnetic_order": "none"}, "notes_on_the_results": {"notes": ["No conductivity was calculated, since the Boltzmann equation needs every phonon to be real.", "There are imaginary modes at 1 of the 4 wavevectors that were calculated. The lowest calculated mode is 43i cm⁻¹ at Γ. It has 53% of its kinetic energy on O and 47% on Sr, and moves the atoms mostly perpendicular to c. O moves furthest. So the crystal would distort at 0 K, unless zero-point motion prevents it. Heat can make such a structure stable, which harmonic phonons can't show."]}, "run_times": {"this_property": ["Our DFT code, r²SCAN single point (27 atoms, 32 k-points): 29 s on 4 vCPUs (AMD EPYC).", "Our DFT code, r²SCAN single point, 111 runs: from 7 s (27 atoms, 32 k-points) to 57 s (54 atoms, 16 k-points) on 16 vCPUs, summing to 50 min.", "Our DFT code, r²SCAN DFPT permittivity and Born charges with their ground state (27 atoms, 3×3×3 k-mesh, further k-points of its own for the field's response): 15 s on 16 vCPUs (AMD EPYC).", "phonopy, phonon spectrum and thermal properties from given force constants (27 atoms): 5 s on 4 vCPUs (AMD EPYC).", "phonopy, phonon density of states from given force constants (27 atoms): 2 s on 4 vCPUs (AMD EPYC).", "Together these used 13 vCPU-hours."]}}